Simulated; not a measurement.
{"formula": "Ba2YO3F", "space_group": "P4/nmm", "property": "electronic permittivity and Born charges", "method": {"name": "HSE06 perturbation theory, with the ions held, on the structure from r²SCAN", "program": "dft", "known_error": "In our tests of HSE06 on 19 crystals without moments, the electronic permittivity was typically 2% from the measured one, and at worst 35% too low."}, "notes": ["The indices and the reflectance, at normal incidence, hold well below the gap and above the vibrations, and the polarisability is by Clausius and Mossotti's relation. A single permittivity is a mean over directions, and the single index and the reflectance follow from the mean electronic permittivity. The principal indices are listed lowest first, and the birefringence is their spread.", "Tensors have x along a and y in the plane of a and b, and a Born tensor is that of the atom at its site's listed position, with a row for each direction of the field. An element's sites are numbered in the structure's order.", "The structure's stability wasn't tested in HSE06.", "The remaining notes are on the crystal's structure and ground state.", "The gap in r²SCAN is typically 20 to 30% too narrow, by our tests."], "structure": {"origin_choice": 2, "cell": {"a": 4.367, "c": 13.661}, "sites": [["Ba", "2c", 0.25, 0.25, 0.1017], ["Ba", "2c", 0.25, 0.25, 0.38], ["Y", "2c", 0.25, 0.25, 0.7595], ["O", "2c", 0.25, 0.25, 0.919], ["O", "4f", 0.75, 0.25, 0.2642], ["F", "2c", 0.25, 0.25, 0.5746]], "relaxed_in": "r²SCAN", "starting_structure": "a calculated one, made by putting other elements into a structure from the Materials Project or the Crystallography Open Database and relaxing it with the learned potential PET-OMat"}, "values": {"electronic_permittivity": 3.3, "refractive_index": 1.82, "principal_refractive_indices": [1.803, 1.824, 1.824], "birefringence": 0.021, "reflectance_below_the_gap": 0.084, "electronic_polarisability_Å3_per_formula_unit": 13.5, "electronic_permittivity_tensor": [[3.33, 0, 0], [0, 3.33, 0], [0, 0, 3.25]], "born_charges_e": [{"site": "Ba1", "mean": 2.47, "tensor": [[2.36, 0, 0], [0, 2.36, 0], [0, 0, 2.68]]}, {"site": "Ba2", "mean": 2.69, "tensor": [[2.51, 0, 0], [0, 2.51, 0], [0, 0, 3.05]]}, {"site": "Y", "mean": 3.56, "tensor": [[3.89, 0, 0], [0, 3.89, 0], [0, 0, 2.9]]}, {"site": "O1", "mean": -2.3, "tensor": [[-1.96, 0, 0], [0, -1.96, 0], [0, 0, -2.97]]}, {"site": "O2", "mean": -2.46, "tensor": [[-2.38, 0, 0], [0, -3.27, 0], [0, 0, -1.75]]}, {"site": "F", "mean": -1.49, "tensor": [[-1.14, 0, 0], [0, -1.14, 0], [0, 0, -2.17]]}]}, "ground_state": {"method": "r²SCAN", "program": "dft", "energy_above_hull_meV_per_atom": 7, "magnetic_order": "none"}, "run_times": {"this_property": ["HSE06 single point (14 atoms, 16 k-points): 11 s on 16 vCPUs (AMD EPYC).", "HSE06 DFPT permittivity and Born charges with their ground state (14 atoms, 16 k-points, further k-points of its own for the field's response): 39 s on 16 vCPUs (AMD EPYC).", "Together these used 13 vCPU-minutes."]}}